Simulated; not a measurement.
{"formula": "Rb10Au4S", "space_group": "R-3m", "property": "plasma frequency and Fermi velocity", "method": {"name": "r²SCAN", "program": "The DFT code and BoltzTraP2 26.3.1", "known_error": "In our tests on 28 metals, its plasma frequencies missed the measured ones by 13% in the median and were mostly too high, most of all in the magnets Fe and FeSn, at 1.7 and 2.6 times the measured."}, "notes": ["BoltzTraP2 interpolated the bands from 266 irreducible k-points. The sums over the Fermi surface are at 300 K, without spin–orbit coupling. The plasma frequency is Drude's, unscreened. All electrons are taken to have one mean free path λ, which isn't calculated. Correlations that make electrons heavier are left out.", "These are the figures of the magnetic order that is given, and can change much with that order.", "The remaining notes are on the crystal's structure and ground state.", "r²SCAN can give a metal moments that are too large, or that the real one lacks, and can choose the wrong order."], "caution": "The crystal's structure or ground state is in some doubt; see the notes after the results.", "values": {"plasma_frequency_eV": 1.36, "rms_fermi_velocity_1e5_m_per_s": 2.35, "resistivity_times_mean_free_path_1e-16_ohm_m2": 67.4, "lowest_plasma_frequency_eV": 0.85, "highest_plasma_frequency_eV": 1.56, "resistivity_times_mean_free_path_along_best_axis_1e-16_ohm_m2": 52.4, "resistivity_times_mean_free_path_along_worst_axis_1e-16_ohm_m2": 158, "spin_polarisation_of_current_percent": -7}, "structure": {"cell": {"a": 5.73, "c": 72.398}, "sites": [["Rb", "6c", 0, 0, 0.0459], ["Rb", "6c", 0, 0, 0.1501], ["Rb", "6c", 0, 0, 0.251], ["Rb", "6c", 0, 0, 0.3467], ["Rb", "6c", 0, 0, 0.4486], ["Au", "6c", 0, 0, 0.2008], ["Au", "6c", 0, 0, 0.3963], ["S", "3a", 0, 0, 0]], "relaxed_in": "r²SCAN", "starting_structure": "a calculated one from the Alexandria database"}, "ground_state": {"method": "r²SCAN", "program": "dft", "energy_above_hull_meV_per_atom": 47, "magnetic_order": "ferromagnetic", "kind_of_order_is_decided_in_this_method": false}, "notes_on_the_results": {"notes": ["The plasma frequency is 1.56 eV in the ab plane and 0.85 along c, with a root mean square of 1.36.", "The resistivity times λ is 52.4 × 10⁻¹⁶ Ω m² in the ab plane and 158 along c, with a harmonic mean of 67.4.", "The mean plasma frequency is 0.93 eV for the majority spin and 1.00 eV for the minority spin, which add in squares. In these sums the two spins have 0.15 and 0.44 states per eV and atom, with root-mean-square velocities of 3.20 and 1.98 × 10⁵ m/s. With one relaxation time, the current's spin polarisation is 7%, in favour of the minority spin.", "The remaining notes are on the crystal's structure and ground state.", "The magnetic order is undecided, since the lowest states are too close to rank with confidence."]}, "run_times": {"this_property": ["r²SCAN single point with band energies, 7 runs (15 atoms, 169 k-points, spin-polarised): from 21 s (bands at 40 k-points) to 3.5 min (bands at 320 k-points) on 16 vCPUs, summing to 12 min.", "BoltzTraP2, band interpolation and Boltzmann transport, 4 runs (15 atoms): from 2 s (10 bands, 20 irreducible k-points) to 2 s (11 bands, 266 irreducible k-points) on 4 vCPUs (AMD EPYC), summing to 8 s.", "Together these used 3.1 vCPU-hours."]}}